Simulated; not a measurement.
{"formula": "CaSbTe2", "space_group": "P4/mmm", "property": "optical response and colour of a metal", "method": {"name": "r²SCAN+rVV10", "program": "dft", "known_error": "In our tests on 21 metals, its reflectance near 633 nm missed the measured one by 4 percentage points in the median, but by 19 to 28 in copper, TiN and AuAl₂, and in an earlier test by 38 in VN."}, "notes": ["The spectrum is that of independent particles, without local fields or spin–orbit coupling. The free electrons' damping isn't calculated, but taken as 0.1 eV. The transitions between bands are smeared by 0.1 eV, and their lifetimes, which would smooth peaks and dips, are left out.", "A reflectance is a flat surface's at normal incidence, and the colour is that of its mirror reflection in daylight. They and ε are means over polarisations. The film is free-standing and has that mean ε, and the sunlight is AM1.5G. The sphere is far smaller than the wavelength, and a value for a range is a mean over photon energy.", "The lowest plasmon is taken as the first energy at which ε₁ rises through zero with an ε₂ under 2, or under 5 if that zero is sharp. The strongest peak of energy loss can lie far higher. Over 8 eV ε₁ often grazes zero, so the plasmon can be many eV wide, and another zero could have counted. Its energy hasn't been tested against measurement."], "structure": {"cell": {"a": 4.462, "c": 6.36}, "sites": [["Ca", "1a", 0, 0, 0], ["Sb", "1d", 0.5, 0.5, 0.5], ["Te", "1b", 0, 0, 0.5], ["Te", "1c", 0.5, 0.5, 0]], "relaxed_in": "r²SCAN+rVV10", "starting_structure": "a calculated one from the Alexandria database"}, "values": {"unscreened_plasma_energy_of_free_electrons_eV": 7.03, "least_unscreened_plasma_energy_over_polarisations_eV": 6.76, "polarisation_of_plasmon_and_onset": "none, as they are those of the mean ε", "lowest_plasmon_eV": 14.71, "interband_onset_eV": null, "reflectance_percent": {"450 nm": 45, "550 nm": 57, "633 nm": 60, "650 nm": 59}, "permittivity_at_633_nm": {"ε1": -5.3, "ε2": 6.7}, "interband_ε2": {"0.5 eV": 19, "0.75 eV": 4.1, "1 eV": 1.4, "1.25 eV": 0.57, "1.5 eV": 0.46, "2 eV": 6.1, "3 eV": 3.4, "5 eV": 8.3}, "plasmonic_quality_−ε1/ε2_at_633_nm": 0.79, "colour_CIELAB": {"L*": 81, "a*": -2, "b*": 13, "C*": 13}, "sunlight_absorbed_by_an_opaque_piece_percent": 26, "daylight_through_a_10_nm_film_percent": 54, "width_of_hyperbolic_range_eV": 0.0, "absorption_of_a_small_sphere_in_water_um2_per_um3": {"400 to 700 nm": 49, "700 to 1350 nm": 4.8}, "mean_interband_ε2_from_800_to_2500_nm": 3.2}, "ground_state": {"method": "r²SCAN+rVV10", "program": "dft", "energy_above_hull_meV_per_atom": 105, "magnetic_order": "none"}, "notes_on_the_results": {"notes": ["The free electrons' plasma energy is 7.03 eV (7.2 across c and 6.8 along c). The mean ε₁ first rises through zero at 3.34 eV, but with an ε₂ of 3.2 that is too damped to count as a plasmon. With such a loss a zero counts only if its width is under a fifth of its energy, and this one's width is 1.84 eV. The lowest zero that is sharp, or has little loss, is the plasmon at 14.71 eV.", "Up to 8 eV, the mean ε₂ of the transitions between bands has local peaks of 5.9 at 2.0 eV and 8.5 at 4.9 eV. It is already over 1 at 0.3 eV, the lowest energy that is looked at, so no onset is given. But it falls under 1 higher up. Counting only energies below 5 eV, it stays there longest from 1.09 eV, and that stretch ends at 1.65 eV. A clear window, in which it stays under 1 just above the plasmon, is looked for only where the plasmon lies under 5 eV.", "At 633 nm, by axis, ε is −7.0 + 5.4i across c and −2.1 + 9.3i along c. Depending on the polarisation, it reflects 67% across c and 46% along c, a contrast of 21 points.", "Between 0.5 and 5 eV, a small sphere of it in water absorbs with its most prominent peak at 2.81 eV, where its cross-section for each volume is 67 μm² per μm³ and ε is −2.0 + 3.8i for the polarisation that absorbs most. The sphere's plasmon needs ε₁ near −3.5 and a small ε₂.", "From 5.28 eV to 5.59 eV, ε₁ is negative for one polarisation and positive for another, and that is the widest of several such stretches. But to count as hyperbolic it has to be larger in size than ε₂ in both, and no such range is 0.05 eV wide. Within that stretch it comes nearest at 5.44 eV, where ε is 0.80 + 7.4i across c and −0.65 + 7.4i along c."]}, "run_times": {"this_property": ["r²SCAN+rVV10 single point with independent-particle optics (4 atoms, 490 k-points, 245-point k-mesh for the optics, 71 bands, k·p interpolation between the k-points): 71 s on 4 vCPUs (Intel Xeon)."]}}